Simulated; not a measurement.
{"property": "capture of carriers at a defect's level", "host": "monoclinic HfO₂", "formula": "HfO2", "space_group": "P2_1/c", "defect": "Nb on a site of Hf next to Zr on a site of Hf", "symbol": "Nb_Hf–Zr_Hf", "level": "(+1/0)", "series": ["Capture at the levels of Nb_Hf–Zr_Hf in monoclinic HfO₂", "Capture at the (+1/0) level of Nb_Hf in monoclinic HfO₂, alone and with a neighbouring defect", "Capture at the (+1/0) level of Zr_Hf in monoclinic HfO₂, alone and with a neighbouring defect"], "method": "Every value is calculated by DFT, and not measured, in our plane-wave PAW DFT code. Each is under its method's name: the screened hybrid HSE06; DD-r²SCAN, which is r²SCAN with a share of 1/ε∞ = 0.22 of unscreened exact exchange; the middle-range hybrid HISS; or plain r²SCAN, whose gap is too narrow. The cell has 144 sites, on r²SCAN's lattice, with one mean-value k-point and smooth cutoffs centred on 510 eV (HSE06 and HISS) and 540 eV (DD-r²SCAN and r²SCAN). Each charge's start came from a search of many sites, shapes and spins in r²SCAN and HSE06, on an earlier build. HSE06 relaxed those starts. To find two states that a downhill path joins, one charge's structure is then given the other charge and relaxed. Each method relaxed both states at those spins, and followed each along the line through the minima, with closed shells kept unpolarised. Lower electronic states were searched for at both minima's structures, and not at the other points. The points take a looser SCF tolerance than the default, which moved a test's energy by under 0.2 meV. Where the carrier leaves its orbital on the defect, the difference of the two curves is extended as a straight line. Levels have Kumagai and Oba's correction (Phys. Rev. B 89, 195205), and count from that method's own band edges. The ions beyond the cell are added, as a second vibration that a point charge displaces, to the relaxation energies, Huang–Rhys factors, light, barriers and cross-sections. Cross-sections follow Alkauskas, Yan and Van de Walle (Phys. Rev. B 90, 075202), on each method's anharmonic curves. All take HSE06's electron–phonon coupling with the bands within 26 meV of the edge, uncorrected for the cell's charge, and a point charge's Sommerfeld factor at HSE06's harmonic mean mass. That analysis is by our own code. There is no spin–orbit coupling, dispersion term, vibrational entropy or narrowing of the gap by vibrations.", "lab_check": {"result": "This kind missed most of the marks that were set before it was compared with measurements. Only its levels passed. The figures are HSE06's, mostly for Si, Ge and GaN, and no gate oxide or silicon nitride was checked.", "levels": "Passed in HSE06 and DD-r²SCAN, and missed in the other two. 55 of 57 were found, and missed by 0.13 eV on average (10% of the gap), and by up to 0.67. DD-r²SCAN's missed by 0.13, HISS's by 0.18 and r²SCAN's by 0.28. Differences within a host missed by 0.14 eV, which is 90% of their mean size, though those over 0.2 eV had the right sign in 93% of pairs. The only three in oxides (Ga₂O₃ and ZnO) were all about 0.4 eV too shallow (34 to 71% of their depth). HSE06's gaps of GaN and AlN are 8% too narrow, and the other hybrids' 5 to 16% too wide. Oxides' gaps may be further off.", "relaxation_energies": "Missed. 20 were too large by 0.17 eV on average (53% of the measured mean), as an offset and not a factor, and the other hybrids' were larger still. In GaN about 0.07 eV of that comes from how the measured ones are defined. Changes within a host were good to 28%, and those over 0.1 eV had the right sign in 96% of pairs. Ten phonon energies were 37% too low, largely as they leave out the ions beyond the cell.", "light": "Missed. All 16 energies were too low, by 0.45 eV on average (17%; DD-r²SCAN's missed by 12% and HISS's by 11%) and by up to 1.3 in ZnO, though changes over 0.2 eV within a host all had the right sign. Ten widths in GaN were within 11% on average, but their order was unreliable.", "cross_sections": "Missed badly. 30 of 44 got a value. The 16 that release under three times their relaxation energy were off by a median factor of 10, and by up to 10⁵. The other 14 were off by a median factor of about 6,000, and by up to 10¹⁰ or more, nearly all too low, as were all 7 at attractive centres.", "barriers": "Missed. The cross-sections' own had a value for only 11, which missed by 0.02 eV on average, or as much as their size. Of the 16 classical barriers on the curves, 8 were under 0.1 eV, and the rest were 0.12 to 2.3 eV. So a high barrier or a small cross-section here doesn't show that the real capture is slow."}, "known_error": "A random sample, of 69 levels of 25 defects, was repeated in HSE06 in a cell about twice as large, at one k-point. In gaps over 2 eV the levels moved by 0.3% of the gap on average, the relaxation energies by 1.5% of their mean and the barriers by 5% of theirs. In narrower gaps those were 1.3%, 7% and 27%, the last mostly in a few cases. Cross-sections typically moved under twofold, but at worst by over 10⁵ (in Ge). By the later, fuller set of those repeats, about one in nine distances between the minima, and one in seven Huang–Rhys factors, moved by 10% or more. Searching 26 crossings in all coordinates changed their barriers by about 20% of their mean, and lowered 5 by over 0.1 eV. In a small cell, VASP's HSE06 repeated 172 sums of the two relaxation energies to 0.3% of their mean in the wider gaps, and to 0.5% in the narrower. In one more it ended in another electronic state, and was 55% higher. A barrier that rests on an extended curve is rough. Searching 61 defects again, with three times the random moves, found a lower state at 7 of their 183 stable charges (4%).", "definitions": "Q is the mass-weighted distance along the straight line from the higher charge's minimum (x = 0) to the lower's (x = 1). A charge's relaxation energy is its energy at the other's structure above its own minimum. Its phonon energy is from the cell's curvature along Q about that minimum, and its Huang–Rhys factor counts the phonons in its relaxation. A barrier on the curves is the least classical energy at which the two states meet, with the carrier at its band's edge. Tunnelling or a crossing off the line can make a real activation energy far lower, and a repulsive centre's field adds to it. Marcus's is (released − λ)²/4λ, for the mean relaxation energy λ, where the two are within twofold. A capture is inverted if it releases more than the final charge's relaxation energy. Light's energies are vertical ones, between the level and that band's edge. They're given where they lie in the gap and both charges keep the carrier on the defect, and don't show that it glows. A width is at half height, for a Gaussian. It takes one vibration along the line for all those in the cell, and so is narrower than they would give wherever soft and stiff ones both take part. A cross-section is for direct capture by many phonons alone, into one final structure, and is the coefficient over √(3kT/m), with the density-of-states mass. It leaves out capture through excited or hydrogen-like states, other vibrations, Auger capture and light, so a real one can be far larger. The carrier is taken to be in its band, though many oxides trap holes by themselves. A host's atom between the sites, with an empty site beside it, has sometimes just swung aside by about 1 Å, with its bonds whole. A small v is a vacancy.", "notes_with_values_in_HSE06_unless_they_name_another_method": ["In this host HSE06 traps a hole with no defect, about 0.11 eV from its band's edge. So a defect binds one only by as much as its level is deeper than that."], "band_gap_eV": {"HSE06": 5.72, "DD-r²SCAN": 6.58, "HISS": 6.58, "r²SCAN": 4.59}, "level_above_valence_band_eV": {"HSE06": 3.76, "DD-r²SCAN": 4.12, "HISS": 4.13, "r²SCAN": 3.14}, "distance_between_the_minima_u½Å": {"HSE06": 1.35, "DD-r²SCAN": 1.36, "HISS": 1.34, "r²SCAN": 1.33}, "longest_move_of_an_atom_Å": {"HSE06": 0.1, "DD-r²SCAN": 0.1, "HISS": 0.1, "r²SCAN": 0.1}, "part_of_each_relaxation_energy_from_ions_beyond_the_cell_eV": 0.28, "states": [{"charge": 1, "net_spin_μB": 0, "structure_in_HSE06": "One Zr lies on a 7-fold site of Hf, with 7 O at 2.04 to 2.23 Å. One Nb lies on a 7-fold site of Hf, with 7 O at 1.92 to 2.24 Å. Those two atoms are 3.92 Å apart.", "relaxation_energy_eV": {"HSE06": 0.92, "DD-r²SCAN": 0.96, "HISS": 1.0, "r²SCAN": 0.84}, "phonon_energy_meV": {"HSE06": 55, "DD-r²SCAN": 56, "HISS": 59, "r²SCAN": 52}, "Huang_Rhys_factor": {"HSE06": 15.0, "DD-r²SCAN": 15.0, "HISS": 16.0, "r²SCAN": 14.0}}, {"charge": 0, "net_spin_μB": 1, "structure_in_HSE06": "One Zr lies on a 7-fold site of Hf, with 7 O at 2.04 to 2.26 Å. One Nb lies on a 7-fold site of Hf, with 7 O at 2.00 to 2.25 Å. Those two atoms are 3.91 Å apart.", "relaxation_energy_eV": {"HSE06": 0.93, "DD-r²SCAN": 0.97, "HISS": 1.02, "r²SCAN": 0.82}, "phonon_energy_meV": {"HSE06": 54, "DD-r²SCAN": 55, "HISS": 58, "r²SCAN": 51}, "Huang_Rhys_factor": {"HSE06": 15.0, "DD-r²SCAN": 16.0, "HISS": 16.0, "r²SCAN": 14.0}}], "electron_capture": {"reaction": "Nb_Hf–Zr_Hf(+1) + e⁻ → Nb_Hf–Zr_Hf(0)", "centre": "attractive", "energy_released_eV": {"HSE06": 1.96, "DD-r²SCAN": 2.46, "HISS": 2.45, "r²SCAN": 1.44}, "barrier_rests_on_an_extended_curve_in": "HSE06", "Marcus's_barrier_eV": {"HSE06": 0.29, "DD-r²SCAN": 0.59, "HISS": 0.51, "r²SCAN": 0.11}, "emitted_light_eV": {"HSE06": 1.03, "DD-r²SCAN": 1.49, "HISS": 1.43, "r²SCAN": 0.62}, "its_width_at_0_K_eV": {"HSE06": 0.57, "DD-r²SCAN": 0.59, "HISS": 0.61}, "absorbed_light_that_frees_the_carrier_eV": {"HSE06": 2.88, "DD-r²SCAN": 3.42, "HISS": 3.45, "r²SCAN": 2.28}, "doubts_on_the_cross_section": "An attractive centre often captures much faster through its hydrogen-like states.", "direct_multiphonon_cross_section_at_300_K_cm²": {"HSE06": 9.4e-16, "DD-r²SCAN": 6e-18, "HISS": 2.6e-17, "r²SCAN": 2.3e-14}, "its_range_among_the_hybrids_in_decades": 2.2, "in_HSE06": {"coupling_eV_per_u½Å": 0.076, "coupling_taken_at": "Nb_Hf–Zr_Hf(0)", "Sommerfeld_factor_at_300_K": 10.0, "coefficient_at_300_K_cm³_per_s": 8.8e-09, "cross_section_cm²": {"150 K": 9.9e-16, "450 K": 1.5e-15}, "its_activation_energy_near_300_K_eV": 0.02}}, "hole_capture": {"reaction": "Nb_Hf–Zr_Hf(0) + h⁺ → Nb_Hf–Zr_Hf(+1)", "centre": "neutral", "energy_released_eV": {"HSE06": 3.76, "DD-r²SCAN": 4.12, "HISS": 4.13, "r²SCAN": 3.14}, "barrier_on_the_curves_eV": {"DD-r²SCAN": "over 2.5", "HISS": "over 2.5"}, "Marcus's_barrier_eV": {"HSE06": 2.19, "DD-r²SCAN": "over 2.5", "HISS": 2.41, "r²SCAN": 1.6}, "emitted_light_eV": {"HSE06": 2.84, "DD-r²SCAN": 3.16, "HISS": 3.12, "r²SCAN": 2.3}, "its_width_at_0_K_eV": {"HSE06": 0.56, "DD-r²SCAN": 0.57, "HISS": 0.59, "r²SCAN": 0.53}, "absorbed_light_that_frees_the_carrier_eV": {"HSE06": 4.69, "DD-r²SCAN": 5.09, "HISS": 5.14, "r²SCAN": 3.97}, "doubts_on_the_cross_section": "In HSE06 the capture releases over three times its relaxation energy, where one vibration gives far too little, and other routes usually take over.", "direct_multiphonon_cross_section_at_300_K_cm²": {"HSE06": "under 1e-24", "DD-r²SCAN": "under 1e-24", "HISS": "under 1e-24", "r²SCAN": "under 1e-24"}, "in_HSE06": {"coupling_eV_per_u½Å": 0.009, "coupling_taken_at": "Nb_Hf–Zr_Hf(+1)", "Sommerfeld_factor_at_300_K": 1.0}}, "agreement_between_methods": {"the_level_lies": {"in the gap's upper half": "HSE06, DD-r²SCAN, HISS and r²SCAN"}, "the_lower_barrier_on_the_curves_is": {"the electron's": "HSE06, DD-r²SCAN, HISS and r²SCAN"}, "the_electron's_capture_is": {"inverted": "HSE06, DD-r²SCAN, HISS and r²SCAN"}, "the_hole's_capture_is": {"inverted": "HSE06, DD-r²SCAN, HISS and r²SCAN"}, "range_of_λ_among_the_hybrids_as_percent_of_its_mean": 9}, "atoms_in_HSE06": {"orbital_that_takes_the_carrier": "By Löwdin's projections at x = 0.5 and one k-point, which can make like atoms differ, it has 74% on Nb1 (mostly d), and 1% on the half of the atoms that is furthest from the defect.", "bonds_and_near_distances_that_change_most_Å_from_+1_to_0": ["O4–Nb1 2.050 → 2.153", "Hf1–O4 2.327 → 2.229", "O2–Nb1 1.946 → 2.037", "O2–Zr1 2.131 → 2.042", "O1–Nb1 1.916 → 1.998", "Hf2–O1 2.208 → 2.135"], "columns": "atom | place at x = 0, in Å from the defect's middle | move to x = 1, in Å | moments at x = 0 and 1, in μB | Bader charges likewise", "nearest_atoms": ["Zr1 | 1.44 -1.32 -0.22 | -0.01 0.01 0.01 | 0.00 0.01 | 2.74 2.73", "Nb1 | -1.44 1.32 0.22 | -0.01 0.00 0.03 | 0.00 0.77 | 2.95 2.56", "O1 | -0.31 2.72 -0.45 | 0.01 0.06 -0.04 | 0.00 0.02 | -1.27 -1.32", "O2 | 0.16 0.24 0.49 | 0.05 -0.07 0.03 | 0.00 0.03 | -1.28 -1.32", "O3 | -0.28 -2.38 -0.49 | 0.01 -0.03 -0.02 | 0.00 0.00 | -1.35 -1.35", "O4 | -2.07 -0.12 -1.10 | 0.00 -0.07 -0.07 | 0.00 0.02 | -1.35 -1.39", "O5 | -0.74 1.92 2.07 | 0.00 0.01 0.03 | 0.00 0.01 | -1.31 -1.33", "O6 | -2.96 2.36 1.15 | -0.06 0.04 0.07 | 0.00 0.02 | -1.35 -1.38", "O7 | 0.69 -0.64 -2.09 | 0.01 -0.01 -0.01 | 0.00 0.00 | -1.35 -1.35", "O8 | 2.10 -2.79 1.20 | 0.00 0.00 0.00 | 0.00 0.00 | -1.40 -1.41", "O9 | 3.01 -0.18 -1.19 | 0.00 0.00 0.00 | 0.00 0.00 | -1.40 -1.40", "O10 | -2.55 2.31 -1.38 | -0.02 0.01 -0.01 | 0.00 0.01 | -1.37 -1.38", "O11 | 2.52 -2.85 -1.41 | 0.01 -0.02 -0.01 | 0.00 0.00 | -1.40 -1.41", "O12 | 2.51 -0.26 1.42 | 0.05 0.00 0.01 | 0.00 0.00 | -1.40 -1.41", "Hf1 | -1.01 -1.75 -2.38 | -0.01 0.01 0.00 | 0.00 0.00 | 2.77 2.77", "Hf2 | -1.03 3.45 -2.40 | 0.01 -0.01 0.02 | 0.00 0.01 | 2.77 2.77"]}, "curves_in_HSE06": {"columns": "x | Q in u½Å | the cell's energy in eV above its own minimum, of Nb_Hf–Zr_Hf(+1) | of Nb_Hf–Zr_Hf(0). Brackets mark a point that the curve leaves out, as one charge's electrons are changing their state there or before it, and a dash one that wasn't obtained.", "points": ["-1.88 | -2.54 | 2.616 | –", "-1.40 | -1.90 | 1.413 | –", "-0.93 | -1.27 | 0.611 | (2.352)", "-0.46 | -0.63 | 0.146 | 1.379", "0.00 | 0.00 | 0.000 | 0.641", "0.25 | 0.34 | 0.041 | 0.359", "0.50 | 0.68 | 0.162 | 0.159", "0.75 | 1.02 | 0.361 | 0.040", "1.00 | 1.35 | 0.634 | 0.000", "1.47 | 1.99 | 1.347 | 0.138", "1.98 | 2.68 | 2.407 | 0.597", "2.51 | 3.39 | 3.793 | 1.399", "3.06 | 4.14 | 5.570 | 2.601"]}, "host_crystal": {"primitive_cell_Å": ["5.1136 0.0000 -0.0068", "0.0000 5.1816 0.0000", "-0.8647 0.0000 5.2237"], "supercell_matrix": [[-1, 2, -1], [1, 2, 1], [2, -1, -1]], "nearest_image_Å": 12.4, "means_over_directions_in_r²SCAN": {"optical_permittivity": 4.55, "static_permittivity": 17.6, "mean_longitudinal_optical_phonon_meV": 83}, "masses_of_one_band_and_valley_in_HSE06": {"electron": {"density_of_states": 1.6, "harmonic_mean": 1.3}, "hole": {"density_of_states": 3.1, "harmonic_mean": 2.7}}}, "run_times": ["HSE06 relaxation and search for lower electronic states in our DFT code, 3 runs (144 atoms): 38 to 53 s each on one H100.", "HSE06 in our DFT code: both charges' relaxations, the points of both curves, and the searches for lower electronic states (144 atoms): 353 s on one H100.", "HSE06 relaxation of the perfect supercell, and band edges in the primitive cell, in our DFT code (144 atoms): 19 s on one H200.", "HSE06 electron–phonon couplings with the band edges in our DFT code (144 atoms): 197 s on one H100.", "DD-r²SCAN in our DFT code: both charges' relaxations, the points of both curves, and the searches for lower electronic states (144 atoms): 415 s on one H100.", "DD-r²SCAN relaxation of the perfect supercell, and band edges in the primitive cell, in our DFT code (144 atoms): 17 s on one H200.", "HISS in our DFT code: both charges' relaxations, the points of both curves, and the searches for lower electronic states (144 atoms): 377 s on one H100.", "HISS relaxation of the perfect supercell, and band edges in the primitive cell, in our DFT code (144 atoms): 49 s on one H200.", "r²SCAN in our DFT code: both charges' relaxations, the points of both curves, and the searches for lower electronic states (144 atoms): 1,484 s on 32 vCPUs (AMD EPYC 9755).", "r²SCAN relaxation of the perfect supercell, and band edges in the primitive cell, in our DFT code (144 atoms): 20 s on 32 vCPUs (AMD EPYC)."]}